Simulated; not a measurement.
{"formula": "Hf2V3Ir", "space_group": "R-3m", "property": "phonon-limited electrical resistivity", "method": {"name": "Harmonic phonons and their coupling to the electrons by linear response in r²SCAN, without spin–orbit coupling, and then the Boltzmann equation, whose result our own script scales to the converged plasma energy", "program": "dft", "known_error": "In our tests it gave 0.35 to 1.6 times the measured resistivities of 37 compounds, and typically 0.85 times."}, "notes": ["Its metals are perfectly ordered here, and a real alloy of them may not be. The resistivity is the ordered model's. Scattering by disorder is left out, and can far outweigh the phonons', so the disordered alloy's may be many times higher.", "The mesh of phonons stands for a supercell 13 Å wide. The electrons' smearing of 0.4 eV, with which the phonons were calculated, can hide a weak charge-density wave. For the sums over the Fermi surface, the phonons and their coupling were interpolated onto a much denser mesh.", "The resistivity that is given without an axis is the inverse of the conductivity's mean over directions, the mean free path is a mean too, and the plasma energy a root mean square.", "Spin–orbit coupling is left out, which may matter with Ir.", "In our tests on 20 superconductors, λ in r²SCAN was typically 1.5 times the value inferred from experiment."], "caution": "Some of these results are doubtful; see the notes after them.", "structure": {"cell": {"a": 5.135, "c": 12.724}, "sites": [["Hf", "6c", 0, 0, 0.375], ["V", "9d", 0.5, 0, 0.5], ["Ir", "3a", 0, 0, 0]], "relaxed_in": "r²SCAN", "starting_structure": "a calculated one from the Alexandria database"}, "values": {"resistivity_300K_microohm_cm": 18, "resistivity_by_axis_300K_microohm_cm": {"a": 20, "c": 16}, "resistivity_rise_300K_percent_per_K": 0.39, "resistivity_77K_microohm_cm": 2.0, "resistivity_of_8nm_wire_along_best_of_three_axes_300K_microohm_cm": 34, "current_weighted_mean_free_path_300K_nm": 14, "drude_lifetime_300K_fs": 27, "electronic_thermal_conductivity_by_wiedemann_franz_300K_W_per_m_K": 40, "plasma_energy_eV": 3.1, "plasma_energy_by_axis_eV": {"a": 3.0, "c": 3.4}, "root_mean_square_fermi_speed_1e6_m_per_s": 0.4, "states_of_both_spins_at_fermi_level_per_eV_per_atom": 0.38, "electron_phonon_coupling_lambda": 0.16, "transport_electron_phonon_coupling": 0.16, "phonon_energy_below_which_half_of_the_transport_coupling_lies_meV": 28, "phonon_energy_below_which_half_of_the_resistivity_at_77K_lies_meV": 17}, "ground_state": {"method": "r²SCAN", "program": "dft", "energy_above_hull_meV_per_atom": 0, "magnetic_order": "none"}, "notes_on_the_results": {"notes": ["The density of states is averaged over much less than 0.1 eV, and a mean over that range differs from it.", "In μΩ cm, the resistivity is 1207 times the transport coupling, λ_tr, over the square of the plasma energy in eV, times 0.92 for how fully 300 K excites the phonons, and times 0.99 for the rest: the current favours the states that scatter least, and the bands change within kT of the Fermi level. The rise with temperature and the value at 77 K are by Ziman's formula, which at 77 K lay 10 to 80% above the full Boltzmann equation in our tests.", "The wire is a square one along c, the best of three directions at right angles, whose walls scatter every electron diffusely. Wires in other directions may differ: in our two tests on cubic metals, they gave up to 7% more in NiAl, and about twice as much in ReO₃.", "The mean free path isn't scaled to the converged plasma energy, and its convergence with the mesh for the Fermi surface wasn't checked. With an eighth of the points on the mesh for the Fermi surface, the resistivity comes out within 1%, and the wire's differs by under 1%. The full mesh's density of states is within 3% of the converged one. The phonons' own mesh wasn't refined. At q = (0, 0, 1.5) and q = (0.5, 0, 0.5) in the reciprocal axes of the cell that is given, where a distortion would double the primitive cell, the phonons are merely interpolated, so an instability there could be missed."]}, "run_times": {"this_property": ["r²SCAN single point, 2 runs (6 atoms): 7 s (98 k-points) and 20 s (1,024 k-points) on 4 vCPUs (Intel Xeon).", "r²SCAN relaxation (6 atoms, 432 k-points, 2 steps): 12 s on 4 vCPUs (Intel Xeon).", "r²SCAN DFPT electron–phonon coupling with its ground state, Boltzmann resistivity and Eliashberg equations (6 atoms, 432 k-points, 16-point q-mesh, 8,192-point fine k- and q-mesh): 28 min on 60 vCPUs (Intel Xeon).", "Together these used 28 vCPU-hours."]}}